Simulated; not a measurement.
{"property": "core-level binding energies and their shifts (XPS)", "surface": "hydroxylated monoclinic HfO₂(-111), with 2.3 terminal OH, 2.3 bridging OH and 2.3 H₂O per nm²", "species": "F2 (fluorine), after a reaction on the surface. It is split into 2 × F (bonded to the surface's Hf). Within the adsorbate 1 F–F bond opened. Within the slab 1 O–O and 1 Hf–O bonds formed.", "structure_from": "r²SCAN+rVV10 in our DFT code relaxed it, after a search with a learned potential. That search was for the whole adsorbate and met this product on the way, so other products may lie lower, and the barrier to it wasn't calculated. In that functional it lies at -4.03 eV from the clean slab and the free adsorbate.", "series": ["Core levels of the products of the adsorption of fluorinating gases on hydroxylated monoclinic HfO₂(-111), with 2.3 terminal OH, 2.3 bridging OH and 2.3 H₂O per nm², changing the gas", "Core levels of the products of the adsorption of F2 on monoclinic HfO₂(-111), changing how the surface is ended"], "slab": "The slab was cut from the bulk crystal, with 3 trilayers, of which the lowest is held. Water was partly split on it, at places that were sought with the learned potential PET-MAD and ranked in r²SCAN+rVV10. Its back has the same ending, which is held too. Here its cell has 24 H, 84 O, 36 Hf and 2 F in all, on 1.31 nm², which makes 0.76 of the added species per nm².", "definition": "A binding energy is the energy that takes one electron out of that atom's core shell, with the other electrons relaxed and the nuclei held, as in the main line of an X-ray photoelectron spectrum (XPS). It counts from the clean face's vacuum level, with the substrate's own lines held where they are on the clean face, as spectra are aligned in practice. A measured spectrum counts from the sample's Fermi level, and so lies several eV lower, so it's the distances between the lines here, the substrate's included, that compare with one. A shift is this line less the other, so that a positive one is a higher binding energy. Its initial-state part is the change in the depth of the shell's Kohn–Sham level without a hole, and its final-state part is the rest, which is negative where the hole is better screened. Satellites, multiplets and vibrations are left out.", "method": "Plane-wave PAW DFT in VASP 6.6.1, in r²SCAN, HSE06 and PBEsol, all on that one structure, with a cutoff of 450 eV, real-space projectors, Gaussian smearing of 0.05 eV, the Γ point, and the Coulomb kernel cut off across the vacuum. The PAW files are H, O, Hf_sv_GW and F. Each energy is the difference of two self-consistent total energies, with and without the hole (ΔSCF). The hole is spherical and has no spin, and the rest of the core is frozen. The runs have no spin. The electron leaves the slab. Our own classical correction turns the thin slab, with a hole in every cell, into a thick solid with one hole. It treats the hole as a charge in a layered dielectric (after Komsa and Pasquarello, Phys. Rev. Lett. 110, 095505, 2013), whose permittivity is the slab's own answer to a field in r²SCAN. With a hole the bands' fillings are held, with few or no empty bands, so VASP's warnings of too few bands and of their order are expected. The energy is minimised until a step gains under 3 meV, or for at most 16 steps (twice, if those still gain over 30), in PBEsol from the ground state's orbitals, and then in each other functional from the last one's. That aims at the state which grows out of the ground state, though where the hole pulls an empty level down, electrons can drift into it. Charges are Bader's, from critic2, and count the hole's own. They're only a rough guide to a shift, since a hole makes its atom's basin swell, and the border between two atoms of one element moves easily. So a species' gain of Bader electrons overstates what the hole draws from the slab, most of all where its atom is bonded to the surface. A bond here is a distance within about 0.4 Å of the sum of two covalent radii.", "scale": "The calculation gives only differences, so each functional is made to match one measured line of each element, which no shift depends on: F 1s at 694.31 eV in HF gas (as given by Beach, 1985); Hf 4f7/2 at 14.2 eV from the Fermi level in hafnium (as given by the X-Ray Data Booklet), with HSE06 made to match r²SCAN on HfCl4 gas instead; O 1s at 539.9 eV in H2O gas (as given by Ozaki et al., 2016). ", "known_errors": "Our lab check was on OH, water and small molecules on oxides, half of them on TiO₂. r²SCAN missed 14 measured shifts between two lines of one element in one sample by 0.30 eV on average, or 11% of their mean size (HSE06 by 0.31 eV and PBEsol by 0.29 eV), and by 1.1 at most, and had the right sign in 14 of the 14 of 0.2 eV or more. It missed 4 distances between lines of unlike elements by 0.34 eV on average, or 0.16% (HSE06 by 0.26 eV and PBEsol by 0.53 eV), and by 0.5 at most. That met our own marks. It had no case like this one, with such a species on this sort of substrate, so these values' errors may be larger. A transition metal's own line in a compound is less sure: r²SCAN missed 6 measured shifts of Ti, Cr, Fe and Co between gases by 0.45 eV on average, or 18% (HSE06 by 0.30 eV). The scale of Hf is set in a metallic crystal, and carries over to other materials less well. On such scales r²SCAN's binding energies of gases were off from measurements by -0.1 to +0.1 eV for Sn, -1.2 to -0.3 eV for Ti, -1.1 to -0.3 eV for Cr, +0.3 to +0.4 eV for Fe and +0.2 to +0.9 eV for Co (at most 0.3%), and no other element was tested. A distance between such a line and another element's has that error too, and shifts between like compounds should be surer. On the molecules by which we chose the PAW files, r²SCAN's shifts differed on average from those of all-electron PySCF, whose whole core relaxes, by 0.03 eV for F (3%; 8 molecules; 0.01 eV in the final-state part alone), 0.04 eV for Hf (2%; 3 molecules; 0.25 eV in the final-state part alone) and 0.03 eV for O (2%; 8 molecules; 0.05 eV in the final-state part alone). In tests on a few insulators and semiconductors, a line moved by 0.03 eV on average and 0.16 at most with the holes twice as far apart, at the same coverage (21 holes, in PBEsol); by 0.03 eV on average and 0.10 at most with a thicker slab (9 holes, in PBEsol); by 0.01 eV on average and 0.08 at most with a finer k-mesh (15 holes, in PBEsol); by 0.03 eV on average and 0.13 at most with a cutoff of 600 eV and exact projectors (9 holes, in r²SCAN). Between our thin slabs of one compound, the distance of the substrate's own lines from each other varies by up to about 0.4 eV (0.7 in SrTiO₃). No shift of a surface species from a free molecule was checked against measurements, and such a one also has the error of the face's vacuum level. The lines are for this coverage, and include the field of the species in the other cells. In three PBEsol tests outside metals, a quarter of the coverage moved a line by 0.14 to 0.37 eV, or 14 to 27% of the species' change to the vacuum level. A line also depends on its structure: bonds 0.02 Å shorter moved one molecule's Hf 4f by 0.22 eV.", "not_calculated": "The lines of 1 further sort of atom in or beside the species.", "substrate": {"about": "Its own lines are of a hole on one atom near the clean slab's middle, which is only 5 Å under its outermost atoms, moved by their initial-state shifts to the mean of that element's atoms there.", "binding_energy_eV": {"Hf 4f7/2": {"r²SCAN": 20.85, "HSE06": 20.83, "PBEsol": 20.5}, "O 1s": {"r²SCAN": 534.74, "HSE06": 534.72, "PBEsol": 534.89}}, "standard_deviation_of_those_atoms'_levels_in_r²SCAN_eV": {"Hf": 0.04, "O": 0.27}, "electronic_permittivity_in_the_slab's_middle_in_r²SCAN": 4.5, "change_of_the_vacuum_level_from_the_clean_face's_in_r²SCAN_eV": 0.27}, "lines": [{"line": "F 1s", "atom": "F1", "which_is": "F, bonded to 2 Hf of the surface", "atoms_like_it_with_itself": 1, "bond_lengths_ang": {"surface Hf": [2.09, 2.33]}, "height_over_the_clean_face's_outermost_heavy_atom_ang": -0.8, "binding_energy_eV": {"r²SCAN": 689.25, "HSE06": 689.15, "PBEsol": 689.23}, "shifts": [{"from": "free F2's F bonded to F", "eV": {"r²SCAN": -7.5, "HSE06": -7.58, "PBEsol": -7.61}, "initial-state_part_in_r²SCAN_eV": -4.46, "final-state_part_in_r²SCAN_eV": -3.04}], "in_r²SCAN": {"bader_charge_without_and_with_the_hole_e": [-0.78, -0.03], "species'_gain_of_bader_electrons_with_the_hole": 0.24, "correction_for_the_hole's_images_already_included_eV": 2.4}}, {"line": "F 1s", "atom": "F2", "which_is": "F, bonded to Hf of the surface", "atoms_like_it_with_itself": 1, "bond_lengths_ang": {"surface Hf": [1.93]}, "height_over_the_clean_face's_outermost_heavy_atom_ang": 0.3, "binding_energy_eV": {"r²SCAN": 688.41, "HSE06": 688.33, "PBEsol": 688.46}, "shifts": [{"from": "free F2's F bonded to F", "eV": {"r²SCAN": -8.34, "HSE06": -8.4, "PBEsol": -8.38}, "initial-state_part_in_r²SCAN_eV": -5.48, "final-state_part_in_r²SCAN_eV": -2.86}], "in_r²SCAN": {"bader_charge_without_and_with_the_hole_e": [-0.71, 0.03], "species'_gain_of_bader_electrons_with_the_hole": 0.26, "correction_for_the_hole's_images_already_included_eV": 2.56}}, {"line": "Hf 4f7/2", "atom": "Hf3", "which_is": "surface Hf bonded to 6 O, and to 2 F of the species", "atoms_like_it_with_itself": 1, "bond_lengths_ang": {"O": [2.02, 2.1, 2.21, 2.26, 2.3, 2.35], "species F": [1.93, 2.33]}, "height_over_the_clean_face's_outermost_heavy_atom_ang": -1.6, "binding_energy_eV": {"r²SCAN": 21.13, "HSE06": 21.14, "PBEsol": 20.75}, "shifts": [{"from": "the substrate's own line", "eV": {"r²SCAN": 0.28, "HSE06": 0.31, "PBEsol": 0.25}, "initial-state_part_in_r²SCAN_eV": -0.03, "final-state_part_in_r²SCAN_eV": 0.31}], "in_r²SCAN": {"bader_charge_without_and_with_the_hole_e": [2.69, 2.86], "correction_for_the_hole's_images_already_included_eV": 2.35}}, {"line": "O 1s", "atom": "O4", "which_is": "surface O bonded to O and 3 Hf", "atoms_like_it_with_itself": 2, "bond_lengths_ang": {"O": [1.49], "Hf": [2.21, 2.24, 2.61]}, "height_over_the_clean_face's_outermost_heavy_atom_ang": -2.4, "doubt": "Its energy was slow to settle, probably as electrons drifted into a level that the hole pulls down. So every functional's value may include some or all of that transfer, and a measured line may be split, or lie higher. ", "binding_energy_eV": {"r²SCAN": 536.94, "HSE06": 537.09, "PBEsol": 537.0}, "shifts": [{"from": "the substrate's own line", "eV": {"r²SCAN": 2.2, "HSE06": 2.37, "PBEsol": 2.11}, "initial-state_part_in_r²SCAN_eV": 2.15, "final-state_part_in_r²SCAN_eV": 0.05}], "in_r²SCAN": {"bader_charge_without_and_with_the_hole_e": [-0.7, -0.43], "correction_for_the_hole's_images_already_included_eV": 2.27}}, {"line": "Hf 4f7/2", "atom": "Hf5", "which_is": "surface Hf bonded to 7 O, and to F of the species", "atoms_like_it_with_itself": 1, "bond_lengths_ang": {"O": "2.02 to 2.61", "species F": [2.09]}, "height_over_the_clean_face's_outermost_heavy_atom_ang": -2.4, "binding_energy_eV": {"r²SCAN": 21.15, "HSE06": 21.14, "PBEsol": 20.77}, "shifts": [{"from": "the substrate's own line", "eV": {"r²SCAN": 0.29, "HSE06": 0.31, "PBEsol": 0.27}, "initial-state_part_in_r²SCAN_eV": 0.18, "final-state_part_in_r²SCAN_eV": 0.11}], "in_r²SCAN": {"bader_charge_without_and_with_the_hole_e": [2.67, 2.81], "correction_for_the_hole's_images_already_included_eV": 2.28}}, {"line": "Hf 4f7/2", "atom": "Hf6", "which_is": "surface Hf bonded to 8 O", "atoms_like_it_with_itself": 1, "bond_lengths_ang": {"O": "2.09 to 2.32"}, "height_over_the_clean_face's_outermost_heavy_atom_ang": -2.1, "binding_energy_eV": {"r²SCAN": 21.03, "HSE06": 21.01, "PBEsol": 20.66}, "shifts": [{"from": "the substrate's own line", "eV": {"r²SCAN": 0.18, "HSE06": 0.19, "PBEsol": 0.15}, "initial-state_part_in_r²SCAN_eV": 0.09, "final-state_part_in_r²SCAN_eV": 0.09}], "in_r²SCAN": {"bader_charge_without_and_with_the_hole_e": [2.68, 2.82], "correction_for_the_hole's_images_already_included_eV": 2.29}}], "agreement_of_the_functionals": {"shifts_whose_sign_they_agree_on": 6, "shifts_whose_sign_they_disagree_on": 0, "their_mean_span": "0.09 eV, or 3% of the shifts' mean size"}, "clean_face's_top_atoms'_binding_energies_in_r²SCAN_eV": ["O bonded to 2 H and Hf, 0.0 Å deep: 537.98", "Hf bonded to 6 O, 2.1 Å deep: 21.13", "O bonded to H and Hf, 0.3 Å deep: 535.97", "O bonded to H and 2 Hf, 1.0 Å deep: 536.33", "Hf bonded to 7 O, 2.6 Å deep: 21.05", "O bonded to 3 Hf, 1.7 Å deep: 534.41", "O bonded to 4 Hf, 3.0 Å deep: 535.10", "O bonded to 3 Hf, 2.3 Å deep: 534.28"], "structure": {"about": "In Å, with z along the outward normal. The atoms with lines are numbered, and the rest of the species and the slab's nearest atoms follow.", "cell_ang": [[11.87, 0.0, 0.0], [-4.945, 11.033, 0.0], [0.0, 0.0, 22.0]], "atoms": ["F1 0.00 0.00 0.00", "F2 2.23 0.68 1.15", "Hf3 2.11 0.58 -0.78", "O4 1.86 -1.44 -1.64", "Hf5 -0.73 -1.15 -1.58", "Hf6 1.72 -3.66 -1.33", "O 2.93 -0.82 -2.47", "O -2.62 -1.67 -1.08", "O 3.45 1.96 -1.40", "O 1.75 -3.93 -3.40", "O 1.06 2.39 -0.70", "O 2.85 -5.44 -1.42", "O 0.44 -5.26 -0.75", "O -0.33 -3.16 -2.27", "O 3.81 -3.08 -1.40", "O -1.15 -1.19 -3.74", "O -1.94 0.69 -1.71", "O 0.25 -2.47 -0.10", "H 0.53 -2.03 0.70", "O 0.48 0.51 -2.40", "O 3.99 -0.54 -0.18", "O 2.50 -3.72 0.85", "H 4.36 -0.11 0.59", "H -2.37 -0.05 1.05", "H 2.89 -2.86 1.04", "H 3.30 -4.35 0.85", "Hf -0.63 2.24 -1.85", "O 1.24 -1.47 -4.57", "H -2.70 1.41 0.69", "Hf 5.01 -1.48 -1.74"]}, "run_times": ["the ground state of a slab in VASP, in PBEsol and then r²SCAN and then HSE06, with its answer to a field (146 atoms): 3,810 s on 16 vCPUs (AMD EPYC).", "a core hole of a slab in VASP, in PBEsol and then r²SCAN and then HSE06, 6 runs (146 atoms): 1,951 to 2,793 s each on 16 vCPUs (AMD EPYC)."]}